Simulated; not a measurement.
{"formula": "Ta3V8Sn", "space_group": "P3m1", "property": "electric field gradients and quadrupole couplings", "method": {"name": "r²SCAN", "program": "dft", "known_error": "In our tests on 74 crystals, 83 quadrupole couplings of various elements lay typically 10% from the measured ones, and within 25% four times in five, though small ones can be far off."}, "notes": ["The gradients are for atoms at rest. Vzz is the tensor's principal value of largest size. A coupling is the size of eQVzz/h, for the isotope's tabulated quadrupole moment Q (Stone, IAEA, INDC(NDS)-0833, 2021). A site's number counts its element's sites in the structure's order.", "Spin–orbit coupling is left out, which can move the gradients at and beside Ta and Sn. In our tests it moved some heavy elements' by next to nothing, and Bi's in Bi₂Se₃ by over half."], "caution": "Some of these results are doubtful; see the notes after them.", "values": {"sites": {"Ta1": {"Vzz_1e21_V_per_m2": -9.23, "asymmetry": 0.0, "isotope": "181Ta", "quadrupole_coupling_size_MHz": 708, "highest_NQR_line_MHz": 152}, "Ta2": {"Vzz_1e21_V_per_m2": -1.89, "asymmetry": 0.0, "isotope": "181Ta", "quadrupole_coupling_size_MHz": 145, "highest_NQR_line_MHz": 31.0}, "Ta3": {"Vzz_1e21_V_per_m2": 12.6, "asymmetry": 0.0, "isotope": "181Ta", "quadrupole_coupling_size_MHz": 962, "highest_NQR_line_MHz": 206}, "V1": {"Vzz_1e21_V_per_m2": 2.75, "asymmetry": 0.0, "Vzz_axis": "along c", "isotope": "51V", "quadrupole_coupling_size_MHz": 3.46, "highest_NQR_line_MHz": 0.742}, "V2": {"Vzz_1e21_V_per_m2": -3.8, "asymmetry": 0.0, "Vzz_axis": "along c", "isotope": "51V", "quadrupole_coupling_size_MHz": 4.78, "highest_NQR_line_MHz": 1.02}, "V3": {"Vzz_1e21_V_per_m2": 3.43, "asymmetry": 0.46, "Vzz_axis": "towards a neighbouring V", "isotope": "51V", "quadrupole_coupling_size_MHz": 4.32, "highest_NQR_line_MHz": 0.905}, "V4": {"Vzz_1e21_V_per_m2": -3.07, "asymmetry": 0.86, "Vzz_axis": "towards a neighbouring V", "isotope": "51V", "quadrupole_coupling_size_MHz": 3.86, "highest_NQR_line_MHz": 0.761}, "Sn": {"Vzz_1e21_V_per_m2": 0.79, "asymmetry": 0.0}}}, "structure": {"cell": {"a": 5.028, "c": 8.261}, "sites": [["Ta", "1a", 0, 0, 0], ["Ta", "1a", 0, 0, 0.3675], ["Ta", "1b", "1/3", "2/3", 0.4877], ["V", "1c", "2/3", "1/3", 0.4326], ["V", "1c", "2/3", "1/3", 0.9376], ["V", "3d", 0.4986, 0.5014, 0.1842], ["V", "3d", 0.8365, 0.1635, 0.6748], ["Sn", "1b", "1/3", "2/3", 0.867]], "relaxed_in": "r²SCAN", "starting_structure": "a calculated one from the Alexandria database"}, "ground_state": {"method": "r²SCAN", "program": "dft", "energy_above_hull_meV_per_atom": 77, "magnetic_order": "none"}, "notes_on_the_results": {"notes": ["By Löwdin's projections, V2's d orbitals hold 4.08 electrons, and dxy + dx²−y² − (dxz + dyz)/2 − dz² is −0.28, with z along the axis of Vzz; V3's d orbitals hold 4.03 electrons, and dxy + dx²−y² − (dxz + dyz)/2 − dz² is +0.02, with z along the axis of Vzz; V4's d orbitals hold 4.06 electrons, and dxy + dx²−y² − (dxz + dyz)/2 − dz² is −0.02, with z along the axis of Vzz. These counts move charge from anions to cations, so they compare only between sites with like neighbours, and to about 0.03 electron. A positive imbalance makes Vzz more positive, but uneven p orbitals, which aren't counted, often outweigh it.", "At Ta1, Ta2, Ta3 and Sn, a coarser mesh of k-points may change the gradient by up to a quarter, or by 0.04 × 10²¹ V/m² where it is small.", "Where the asymmetry is near 1, Vzz's sign and axis say little."]}, "run_times": {"this_property": ["r²SCAN single point with electric field gradients (12 atoms, 1,352 k-points): 22 s on 16 vCPUs (AMD EPYC).", "r²SCAN single point with electric field gradients (12 atoms, 576 k-points): 35 s on 4 vCPUs (AMD EPYC).", "r²SCAN single point (12 atoms, 576 k-points): 52 s on 4 vCPUs (AMD EPYC).", "Together these used 12 vCPU-minutes."]}}